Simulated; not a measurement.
{"formula": "SrPuGe", "space_group": "P4/nmm", "property": "electric field gradients and quadrupole couplings", "method": {"name": "r²SCAN", "program": "dft", "known_error": "In our tests on 74 crystals, none a known magnet or with a U, 83 quadrupole couplings lay typically 10% from the measured ones, but small ones can be far off, and in four salts with nearly degenerate d orbitals Fe's Mössbauer splittings were mostly 1.6 to 3 times too large."}, "notes": ["The gradients are for atoms at rest. Vzz is the tensor's principal value of largest size. A coupling is the size of eQVzz/h, for the isotope's tabulated quadrupole moment Q (Stone, IAEA, INDC(NDS)-0833, 2021).", "Spin–orbit coupling is left out, which can move the gradients at and beside Pu. In our tests it moved some heavy elements' by next to nothing, and Bi's in Bi₂Se₃ by over half.", "The gradients are those of the magnetic state, whose order, uneven filling of the orbitals or slight distortion can give a site a gradient or an asymmetry that the structure's symmetry forbids. Where it makes a site's atoms differ, the largest is given. An NQR line leaves out the hyperfine field of that order, which would split it.", "The remaining notes are on the crystal's structure and ground state.", "A partly filled 5f shell has several states in r²SCAN, and a calculation can end in one that is up to 0.1 eV per atom above the lowest, with another gap and another ranking of the magnetic orders. In our tests, r²SCAN's volumes for metals with moments on plutonium ran from 6% too small to 10% too large.", "The ground state's moments on plutonium are the spins alone, without the orbital moments that spin–orbit coupling brings. The real moments on plutonium, and their order, may be quite different, and in many such metals they vanish.", "DFT can miss strong correlation in the 5f bands of plutonium, so the real states at the Fermi level may be quite different.", "r²SCAN can give a metal moments that are too large, or that the real one lacks, and can choose the wrong order."], "caution": "Some of these results are doubtful; see the notes after them.", "structure": {"origin_choice": 2, "cell": {"a": 4.614, "c": 8.283}, "sites": [["Sr", "2c", 0.25, 0.25, 0.3582], ["Pu", "2a", 0.75, 0.25, 0], ["Ge", "2c", 0.25, 0.25, 0.7555]], "relaxed_in": "r²SCAN", "starting_structure": "a calculated one from the Alexandria database"}, "values": {"sites": {"Sr": {"Vzz_1e21_V_per_m2": 2.36, "asymmetry": 0.0, "isotope": "87Sr", "quadrupole_coupling_size_MHz": 17.4, "highest_NQR_line_MHz": 2.9}, "Pu": {"Vzz_1e21_V_per_m2": null}, "Ge": {"Vzz_1e21_V_per_m2": 0.32, "asymmetry": 0.0, "Vzz_axis": "along c (towards a neighbouring Sr)", "isotope": "73Ge", "quadrupole_coupling_size_MHz": 1.5, "highest_NQR_line_MHz": 0.249}}}, "ground_state": {"method": "r²SCAN", "program": "dft", "energy_above_hull_meV_per_atom": 28, "magnetic_order": "ferromagnetic"}, "notes_on_the_results": {"notes": ["In 10²¹ V/m², Vzz comes out as −22.7 (asymmetry 0.00) at Pu. That isn't given as a value, since the f shell may be partly filled, and this calculation can't be relied on for which of its orbitals are filled.", "By Löwdin's projections, Ge's p orbital along the axis of Vzz holds 0.99 electrons, and the two across it 1.01 each on average. These counts move charge from anions to cations, so they compare only between sites with like neighbours, and to about 0.03 electron. In our tests an imbalance of under 0.2 electron followed the gradient poorly.", "At Sr, a coarser mesh of k-points may change the gradient by up to a quarter, or by 0.04 × 10²¹ V/m² where it is small."]}, "run_times": {"this_property": ["r²SCAN single point with electric field gradients, 2 runs (6 atoms, spin-polarised): 46 s (2,250 k-points) and 53 s (1,152 k-points) on 16 vCPUs (Intel Xeon).", "r²SCAN single point (6 atoms, 512 k-points, spin-polarised): 33 s on 4 vCPUs (AMD EPYC).", "Together these used 29 vCPU-minutes."]}}